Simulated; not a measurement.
{"formula": "La5SbSe4", "space_group": "Immm", "property": "plasma frequency and Fermi velocity", "method": {"name": "r²SCAN+rVV10", "program": "The DFT code and BoltzTraP2 26.3.1", "known_error": "In our tests on 28 metals, its plasma frequencies missed the measured ones by 13% in the median and were mostly too high, most of all in the magnets Fe and FeSn, at 1.7 and 2.6 times the measured."}, "notes": ["BoltzTraP2 interpolated the bands from 850 irreducible k-points. The sums over the Fermi surface are at 300 K, without spin–orbit coupling. The plasma frequency is Drude's, unscreened. All electrons are taken to have one mean free path λ, which isn't calculated. Correlations that make electrons heavier are left out."], "values": {"plasma_frequency_eV": 4.29, "rms_fermi_velocity_1e5_m_per_s": 6.18, "resistivity_times_mean_free_path_1e-16_ohm_m2": 17.1, "lowest_plasma_frequency_eV": 3.7, "highest_plasma_frequency_eV": 4.82, "resistivity_times_mean_free_path_along_best_axis_1e-16_ohm_m2": 14.2, "resistivity_times_mean_free_path_along_worst_axis_1e-16_ohm_m2": 22.4}, "structure": {"cell": {"a": 4.369, "b": 6.185, "c": 21.802}, "sites": [["La", "2a", 0, 0, 0], ["La", "4i", 0, 0, 0.1997], ["La", "4i", 0, 0, 0.3944], ["Sb", "2d", 0.5, 0, 0.5], ["Se", "4j", 0.5, 0, 0.1007], ["Se", "4j", 0.5, 0, 0.297]], "relaxed_in": "r²SCAN+rVV10", "starting_structure": "a calculated one from the Alexandria database"}, "ground_state": {"method": "r²SCAN+rVV10", "program": "dft", "energy_above_hull_meV_per_atom": 11, "magnetic_order": "none"}, "notes_on_the_results": {"notes": ["The plasma frequency is 4.82 eV along b, 4.27 along a and 3.70 along c, with a root mean square of 4.29. On their own k-mesh, these sums have 0.54 states per eV and atom at the Fermi level.", "The resistivity times λ is 14.2 × 10⁻¹⁶ Ω m² along b, 16.6 along a and 22.4 along c, with a harmonic mean of 17.1."]}, "run_times": {"this_property": ["r²SCAN+rVV10 single point with band energies, 7 runs (10 atoms, 160 k-points): from 11 s (bands at 59 k-points) to 47 s (bands at 850 k-points) on 16 vCPUs (AMD EPYC), summing to 3.5 min.", "BoltzTraP2, band interpolation and Boltzmann transport, 4 runs (10 atoms, 7 bands): from 6 s (59 irreducible k-points) to 10 s (850 irreducible k-points) on 4 vCPUs (AMD EPYC), summing to 29 s.", "Together these used 57 vCPU-minutes."]}}